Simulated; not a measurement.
{"formula": "Ta2Ga5", "space_group": "P4/mbm", "property": "orbital make-up of the electronic states", "method": {"name": "r²SCAN, with Löwdin's projections of the states", "program": "our DFT code", "known_error": "In our tests on 61 crystals, our DFT code and VASP agreed within 0.05 eV on a centre and 1 point on a share nine times in ten, but another choice of orbitals often changes a share by 10 to 60% of itself, and typically moves a centre by 0.1 eV, or by 0.3 for an early metal's d and 0.7 for a metal's p."}, "notes": ["Our DFT code projects the states on free atoms' orbitals, made orthogonal by Löwdin's method, and our own script averages over energy, so counts and shares are approximate.", "A shell's centre is the mean energy of the middle 80% of its filled states, over all its element's atoms, and its marks are the means around their 10% and 90% points. Its count includes its share of the bonds, so a formally empty shell has one too.", "Energies are from the Fermi level, and states are counted down to −17 eV. A shell may have gaps between its marks, so its centre is a mean and needn't be a level. Weight in a distant band can pull a mark far out, and the centre too.", "Densities of states are of both spins, and are converged to about 5%, except beside narrow peaks and in dips. Those at the Fermi level are averaged over about 0.1 eV, so beside a steep edge they take in its tail.", "The rest of the states lies in shells that aren't named, such as most elements' outer s, or in no orbital, as between the atoms. Most metals' empty p shells aren't projected on, so their neighbours' counts and shares take in part of that weight.", "These states are calculated without spin–orbit coupling, which would split Ta 5d."], "structure": {"cell": {"a": 9.226, "c": 2.783}, "sites": [["Ta", "4g", 0.1807, 0.6807, 0], ["Ga", "2c", 0, 0.5, 0.5], ["Ga", "8j", 0.0599, 0.2084, 0.5]], "relaxed_in": "r²SCAN", "starting_structure": "a calculated one, made by putting other elements into a structure from the Materials Project or the Crystallography Open Database and relaxing it with the learned potential PET-OMat"}, "values": {"filled_shells": {"Ta 5d": {"electrons_per_atom": 4.2, "centre_eV": -2.81, "lower_mark_eV": -6.5, "upper_mark_eV": -0.8}, "Ga 4s": {"electrons_per_atom": 1.0, "centre_eV": -7.06, "lower_mark_eV": -10.2, "upper_mark_eV": -3.2}, "Ga 4p": {"electrons_per_atom": 2.1, "centre_eV": -3.94, "lower_mark_eV": -8.7, "upper_mark_eV": -1.0}}, "states_at_the_fermi_level_per_eV_per_atom": 0.33, "mean_states_per_eV_per_atom_in_ranges_from_the_fermi_level": {"−1.5 to 0 eV": 0.38, "−0.3 to 0 eV": 0.35, "0 to 0.3 eV": 0.34, "0 to 1.5 eV": 0.4}, "shares_at_the_fermi_level_percent": {"Ta 5d": 46, "Ga 4p": 43, "Ga 4s": 8, "the rest": 3}, "states_at_the_fermi_level_per_eV_per_atom_of_its_element": {"Ta 5d": 0.53, "Ga 4s": 0.038, "Ga 4p": 0.2}}, "ground_state": {"method": "r²SCAN", "program": "our DFT code", "energy_above_hull_meV_per_atom": 11, "magnetic_order": "none"}, "notes_on_the_results": {"notes": ["Within 1.5 eV of the Fermi level the density of states, per eV and atom and averaged over about 0.1 eV, is highest (0.72) at −1.35 eV. It stays above half of that from −1.58 to −1.02 eV, which reaches beyond those 1.5 eV. Within 1.5 eV of the Fermi level it is lowest (0.15) at −0.50 eV."]}, "run_times": {"this_property": ["Our DFT code, r²SCAN single point with density of states (14 atoms, 208 k-points, 1,127-point k-mesh for the density of states): 26 s on 16 vCPUs (AMD EPYC)."]}}